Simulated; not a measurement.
{"formula": "LaNiGa2", "space_group": "Cmmm", "property": "relaxed structure and formation energy", "method": {"name": "r²SCAN", "program": "dft", "known_error": "On alloys and other crystals with few anions or none in our tests, it missed measured formation enthalpies by 0.05 eV per atom and volumes by 1.5% on average."}, "notes": ["A learned potential took the relaxation's first steps, and DFT finished it. No distortion of lower symmetry was looked for, except any that an order of spins or orbitals brings, so the crystal may be unstable against one.", "The hull is built from a list of measured and predicted phases of these elements, in the same method. Most of those were relaxed by a learned potential and then loosely by DFT, which in a few left the potential's cell as it was.", "In our tests the cohesive energies of 22 transition metals missed by 0.4 eV per atom on average, and a compound carries its elements' errors in proportion.", "The states at the Fermi level are averaged over about 0.1 eV.", "A label such as Ga1 counts that element's sites, in the structure's order.", "The formation energy is relative to double hcp La, ferromagnetic fcc Ni and α-Ga."], "structure": {"cell": {"a": 4.237, "b": 17.577, "c": 4.242}, "sites": [["La", "4i", 0, 0.3587, 0], ["Ni", "4j", 0, 0.0712, 0.5], ["Ga", "2a", 0, 0, 0], ["Ga", "2c", 0.5, 0, 0.5], ["Ga", "4j", 0, 0.2093, 0.5]], "relaxed_in": "r²SCAN", "before_relaxation": {"source": "a calculated one from the Materials Project", "space_group": "Cmmm", "cell": {"a": 4.235, "b": 17.526, "c": 4.243}, "sites": [["La", "4i", 0, 0.3586, 0], ["Ni", "4j", 0, 0.0708, 0.5], ["Ga", "2a", 0, 0, 0], ["Ga", "2c", 0.5, 0, 0.5], ["Ga", "4j", 0, 0.2096, 0.5]]}}, "values": {"formation_energy_eV_per_atom": -0.672, "energy_above_hull_meV_per_atom": 0, "cohesive_energy_eV_per_atom": 4.24, "band_gap_eV": 0.0, "states_at_fermi_level_per_eV_per_atom": 0.64, "unenhanced_sommerfeld_coefficient_mJ_per_K2_per_mol_of_atoms": 1.51, "density_g_per_cm3": 7.09, "volume_Å3_per_atom": 19.74, "magnetic_order": "none", "dimensions_of_bonding": 3, "is_polar": false, "nearest_neighbours_Å": {"Ni–Ga": 2.43, "La–Ga": 3.23}, "neighbours": {"La": "10 Ga at 3.23 to 3.38 Å and 4 Ni at 3.24 Å", "Ni": "5 Ga (1 at 2.43 and 4 at 2.46 Å), 1 Ni at 2.50 Å and 4 La at 3.24 Å", "Ga1": "4 Ni at 2.46 Å, 4 Ga at 3.00 Å and 4 La at 3.26 Å", "Ga2": "4 Ni at 2.46 Å, 4 Ga at 3.00 Å and 4 La at 3.27 Å", "Ga3": "1 Ni at 2.43 Å, 2 Ga at 2.56 Å and 6 La (4 at 3.23 and 2 at 3.38 Å)"}, "lowest_mixture_of_other_formulas": [{"formula": "LaGa2", "space_group": "P6/mmm", "share_of_atoms": 0.5, "formation_energy_eV_per_atom": -0.819, "structure_is_from": "the Materials Project"}, {"formula": "LaNi2Ga3", "space_group": "Cmcm", "share_of_atoms": 0.25, "formation_energy_eV_per_atom": -0.612, "structure_is_by_analogy": true}, {"formula": "LaNi4Ga", "space_group": "Cmmm", "share_of_atoms": 0.25, "formation_energy_eV_per_atom": -0.408, "structure_is_by_analogy": true}], "energy_above_that_mixture_meV_per_atom": -7}, "notes_on_the_results": {"notes": ["Another structure of this formula, one built by analogy with a form of TbNiGa₂, in space group Cmcm, lies 27 meV per atom above the crystal.", "The relaxed crystal is itself among the listed phases, one from the Materials Project, and the Materials Project or the COD lists a sample in its space group.", "No lower state came from starting with parallel or opposed spins."]}, "run_times": {"relaxation_and_ground_state": ["r²SCAN single point, 10 runs (8 atoms): from 9 s (200 k-points, light settings) to 1.7 min (200 k-points, spin-polarised, light settings) on 4 vCPUs, summing to 5.7 min.", "r²SCAN single point, 4 runs (16 atoms, spin-polarised, light settings): from 16 s (100 k-points) to 75 s (144 k-points) on 16 vCPUs, summing to 2.6 min.", "r²SCAN relaxation (8 atoms, 280 k-points, 5 steps): 84 s on 4 vCPUs (Intel Xeon 6975P-C).", "r²SCAN single point with band energies (8 atoms, 270 k-points, bands at 257 k-points): 32 s on 4 vCPUs (Intel Xeon 6975P-C).", "Together these used 72 vCPU-minutes."]}}